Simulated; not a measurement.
{"formula": "BaIn8", "space_group": "I4/mmm", "property": "optical response and colour of a metal", "method": {"name": "r²SCAN", "program": "dft", "known_error": "In our tests on 21 metals, its reflectance near 633 nm missed the measured one by 4 percentage points in the median, but by 19 to 28 in copper, TiN and AuAl₂, and in an earlier test by 38 in VN."}, "notes": ["The spectrum is that of independent particles, without local fields or spin–orbit coupling. The free electrons' damping isn't calculated, but taken as 0.1 eV. The transitions between bands are smeared by 0.1 eV, and their lifetimes, which would smooth peaks and dips, are left out.", "A reflectance is a flat surface's at normal incidence, and the colour is that of its mirror reflection in daylight. They and ε are means over polarisations. The film is free-standing and has that mean ε, and the sunlight is AM1.5G. The sphere is far smaller than the wavelength, and a value for a range is a mean over photon energy.", "The lowest plasmon is taken as the first energy at which ε₁ rises through zero with an ε₂ under 2, or under 5 if that zero is sharp. The strongest peak of energy loss can lie far higher. Over 8 eV ε₁ often grazes zero, so the plasmon can be many eV wide, and another zero could have counted. Its energy hasn't been tested against measurement."], "structure": {"cell": {"a": 10.174, "c": 4.977}, "sites": [["Ba", "2a", 0, 0, 0], ["In", "8h", 0.3154, 0.3154, 0], ["In", "8i", 0.3497, 0, 0]], "relaxed_in": "r²SCAN", "starting_structure": "a calculated one from the Alexandria database"}, "values": {"unscreened_plasma_energy_of_free_electrons_eV": 5.17, "least_unscreened_plasma_energy_over_polarisations_eV": 4.61, "polarisation_of_plasmon_and_onset": "along c", "lowest_plasmon_eV": 10.63, "interband_onset_eV": null, "reflectance_percent": {"450 nm": 81, "550 nm": 80, "633 nm": 80, "650 nm": 80}, "permittivity_at_633_nm": {"ε1": -29, "ε2": 28}, "interband_ε2": {"0.5 eV": 106, "0.75 eV": 82, "1 eV": 71, "1.25 eV": 66, "1.5 eV": 54, "2 eV": 27, "3 eV": 8.2, "5 eV": 2.0}, "plasmonic_quality_−ε1/ε2_at_633_nm": 1.0, "colour_CIELAB": {"L*": 92, "a*": 0, "b*": -1, "C*": 1}, "sunlight_absorbed_by_an_opaque_piece_percent": 21, "daylight_through_a_10_nm_film_percent": 13, "width_of_hyperbolic_range_eV": 0.0, "absorption_of_a_small_sphere_in_water_um2_per_um3": {"400 to 700 nm": 7.2, "700 to 1350 nm": 2.0}, "mean_interband_ε2_from_800_to_2500_nm": 73}, "ground_state": {"method": "r²SCAN", "program": "dft", "energy_above_hull_meV_per_atom": 88, "magnetic_order": "none"}, "notes_on_the_results": {"notes": ["The free electrons' plasma energy is 5.17 eV (4.6 across c and 6.1 along c). The plasmon is given for light polarised along c, where the crystal conducts best. With the transitions between bands, the lowest plasmon lies at 10.63 eV, where that polarisation's ε₁ rises through zero and ε₂, with the free electrons' part, is 0.14.", "For light polarised along c, the ε₂ of the transitions between bands is already over 1 at 0.3 eV, the lowest energy that is looked at, so no onset is given. A clear window, in which it stays under 1 just above the plasmon, is looked for only where the plasmon lies under 5 eV.", "At 633 nm, depending on the polarisation, it reflects 78% across c and 83% along c, a contrast of 5 points.", "The absorption of a small sphere of it in water has no strong, clear peak between 0.5 and 5 eV, but rises to 155 μm² per μm³ by 5 eV. The sphere's plasmon needs ε₁ near −3.5 and a small ε₂."]}, "run_times": {"this_property": ["r²SCAN single point with independent-particle optics (9 atoms, 320 k-points, 80-point k-mesh for the optics, 136 bands, k·p interpolation between the k-points): 80 s on 4 vCPUs (AMD EPYC)."]}}